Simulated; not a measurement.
{"formula": "CaLaZn", "space_group": "I4mm", "property": "magnetic moments under pressure", "method": {"name": "r²SCAN, from cells of slightly less and more volume with the shape and atoms relaxed, at 0 K", "program": "dft", "known_error": "In our tests of r²SCAN on three strongly magnetic metals, the net moment's fall with pressure was within 12% of the measured one in two of them, but three times too small in YFe₂, and in 29 crystals whose d ln m/d ln V was 1 or more, another meta-GGA found no magnetic order in half, and typically differed by a factor of two in the rest."}, "caution": "Some of these results are doubtful; see the notes after them.", "structure": {"cell": {"a": 3.674, "c": 13.673}, "sites": [["Ca", "2a", 0, 0, 0], ["La", "2a", 0, 0, 0.2667], ["Zn", "2a", 0, 0, 0.6326]], "relaxed_in": "r²SCAN", "starting_structure": "a calculated one from the Alexandria database"}, "values": {"log_moment_slope_with_log_volume": null, "hydrostatic_bulk_modulus_GPa": 29.8}, "ground_state": {"method": "r²SCAN", "program": "dft", "energy_above_hull_meV_per_atom": 37, "magnetic_order": "ferromagnetic", "kind_of_order_is_decided_in_this_method": false}, "notes_on_the_results": {"notes": ["With 2% less and more volume (steps of 0.02 in ln V), and the shape and atoms relaxed, in the same magnetic order, the pressure changes by +0.61 and −0.58 GPa, which is a bulk modulus of 29.8 GPa. Each 1% of volume changes a by 0.33% and c by 0.33%.", "The integral of the spin density's size, which is 0.07 μB per atom, changes by −12.62% when squeezed and by +7.22% when stretched. Those make no single slope, as where the spin state changes. The squeezed side alone gives a d ln m/d ln V of 6.31 and the stretched side 3.61, and neither counts as a result.", "The remaining notes are on the crystal's structure and ground state.", "The magnetic order is undecided, since the lowest states are too close to rank with confidence. DFT often gives a metal weak moments that the real one lacks, so this one's may not be real."]}, "run_times": {"this_property": ["r²SCAN relaxation in a fixed cell, 5 runs (3 atoms, 2,352 k-points, spin-polarised): from 21 s (1 step) to 36 s (3 steps) on 16 vCPUs (AMD EPYC), summing to 2.4 min."]}}